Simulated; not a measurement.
{"formula": "Na4YbGe2Se6", "space_group": "C2", "property": "Bader charges", "method": {"name": "r²SCAN, with Bader's analysis of the density", "program": "our DFT code", "known_error": "In our tests on over 100 crystals, our DFT code's and VASP's mean charges of an element differed by 0.01 e in the median, and by about 0.3 e at most, in perchlorates, where our DFT code's match a calculation with all the electrons."}, "notes": ["A Bader charge is not an oxidation state: in a salt it's usually smaller, and in an alloy it also counts how the atoms share the space.", "Our own script averages the atoms' charges, and gives any maximum of the density on a bond between two like atoms of a non-metal or metalloid to those atoms.", "The values leave out spin–orbit coupling.", "The remaining notes are on the crystal's structure and ground state.", "r²SCAN binds trivalent Yb too weakly, by about 0.6 eV for each Yb atom beyond its usual error, and divalent YbCl₂ by 0.4, in our tests against measurement.", "r²SCAN puts ytterbium's filled 4f states too high, so the real gap may be much wider than r²SCAN's.", "The ground state's two gaps alone don't show whether spin–orbit coupling has inverted the bands.", "With spin–orbit coupling a gap in r²SCAN is usually too narrow, unless the bands are inverted, so it needn't be nearer the real one than the gap without."], "structure": {"cell": {"a": 7.054, "b": 12.195, "c": 7.922, "beta": 107.17}, "sites": [["Na", "2a", 0, 0, 0], ["Na", "2a", 0, 0.3207, 0], ["Na", "2a", 0, 0.6531, 0], ["Na", "2b", 0, 0.1586, 0.5], ["Yb", "2b", 0, 0.4906, 0.5], ["Ge", "4c", 0.052, 0.8253, 0.6589], ["Se", "4c", 0.2325, 0.6597, 0.7451], ["Se", "4c", 0.2407, 0.8323, 0.2523], ["Se", "4c", 0.2462, 0.4832, 0.2547]], "relaxed_in": "r²SCAN", "starting_structure": "a guess, made by putting other elements into another crystal's structure, and relaxing or resizing it with learned potentials"}, "values": {"mean_charges_e": {"Na": 0.86, "Yb": 1.55, "Ge": 0.78, "Se": -1.09}, "mean_basin_volumes_Å3": {"Na": 9.9, "Yb": 17.6, "Ge": 16.6, "Se": 39.2}}, "ground_state": {"method": "r²SCAN", "program": "our DFT code", "energy_above_hull_meV_per_atom": 13, "magnetic_order": "none"}, "run_times": {"this_property": ["Our DFT code, r²SCAN single point with Bader charges (13 atoms, 135 k-points): 66 s on 4 vCPUs (AMD EPYC)."]}}